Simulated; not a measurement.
{"fragment": "CH3Cl", "formula": "CH3Cl", "face": "hexagonal MoSi₂(10-11)", "about": "Part of a network of reactions for the thermal atomic layer deposition of MoSi2 on itself. The slab was cut from the crystal at rev-vdW-DF2's lattice (a = 4.612, c = 6.600 Å), and is 6.8 Å thick, with its lowest 45% of atoms held and Si outermost. In rev-vdW-DF2 it had the lowest surface energy, by only 0.7%, of 24 endings of 6 low-index faces that aren't polar, each in its smallest cell, at chemical potentials midway between those of the film's equilibria with its two neighbouring solids. In rev-vdW-DF2's tests of this slab with Cl, CO and an adatom, a finer k-mesh than the energies' moved an energy of adsorption by up to 0.02 eV (1.5%), a wider cell (where the site was the same) by 0.02 eV (1.3%), and more held layers by 0.03 eV (2.0%), where the percentages are of those energies' mean size. The solid MoSi2 of a cycle's reactions is the usual form, against which this one's static energy is +0.028 eV an atom in rev-vdW-DF2. The film is taken to be this form of the crystal, though it may grow in another, or be amorphous.", "method": "Plane-wave PAW DFT. rev-vdW-DF2 made the structures and vibrations, from starts that learned potentials proposed, and r²SCAN+rVV10, optB88-vdW and RPBE are single points on those structures. optB88-vdW is close kin to rev-vdW-DF2, so their agreement shows little, and RPBE has no dispersion, so it binds large fragments too weakly. A star marks what is adsorbed. Each fragment is alone in its cell on a clean face, where a film that grows is crowded and rough. Energies are electronic, with no zero-point energy unless they say so. The slab is Mo18Si42, with its lowest 27 atoms held, in a cell of 1.07 nm² by 25 Å, with a dipole correction. Its k-mesh is 2×2 shifted for structures and 3×3 for energies, which are extrapolated from a Gaussian smearing of 0.2 eV. Each energy had a search for lower electronic states. rev-vdW-DF2's also tested for a magnet, and the other methods have spin only where it found one. Free molecules and solids were relaxed in rev-vdW-DF2 too, in cells and meshes of their own, and each method has one cutoff for them and the slab. Atoms count as bonded within 1.22 times the sum of their covalent radii plus 0.1 Å, and hollows of different stacking aren't told apart. Wavenumbers are with the slab held still, so by the reduced mass the stretch of a bond to one of its atoms is too low, by up to about half where that atom is much the lighter.", "search": "The learned potential PET-MAD relaxed 40 starts, which were made by docking it at random sites. It then tried 16 changes to the lowest. Another learned potential relaxed 96 more starts. DFT relaxed 5 of the proposed structures.", "known_errors": ["Against 9 binding energies of H, O and small molecules on Ru, Rh and Ir, derived from measurements, the mean absolute error was 0.33 eV (29% of the mean size) in rev-vdW-DF2, 0.49 (43%) in r²SCAN+rVV10, 0.33 (29%) in optB88-vdW and 0.29 (25%) in RPBE. In rev-vdW-DF2, all of them were too strong. RPBE's error is mostly that of NH₃ and two alkanes, which it binds too weakly or not at all. In rev-vdW-DF2, 7 differences between them of over 0.2 eV (0.61 on average) were 25% off, and 100% had the right sign. So rev-vdW-DF2 missed our pass mark (0.2 eV and 25%, with differences under 50% off and 85% right in sign). Trends between faces are barely tested. No measured case had a halogen, a precursor or a large ligand, or was on Mo or a compound.", "A random 75 early fragments were searched again, about three times as hard and from another seed. In rev-vdW-DF2 that found a state over 0.1 eV lower (3% of a mean formation energy) in 6 of them, by at most 0.8 eV. The larger ones among them had had about 50 to 65 starts on PET-MAD, where later ones have 112."], "adsorption_energy_eV": {"reaction": "CH3Cl(g) → CH3Cl*", "rev-vdW-DF2": -0.36, "r²SCAN+rVV10": -0.37, "optB88-vdW": -0.41, "RPBE": 0.1, "range": "0.51 eV, 165% of their mean size (0.05 eV without RPBE)", "signs": "differ, but only by RPBE's"}, "formation_energy_eV": {"reaction": "CH4(g) + HCl(g) → CH3Cl* + H2(g)", "rev-vdW-DF2": 0.49, "r²SCAN+rVV10": 0.58, "optB88-vdW": 0.42, "RPBE": 1.04, "range": "0.62 eV, 98% of their mean size (0.16 eV without RPBE)", "signs": "agree"}, "desorption": {"about": "Whole, by detailed balance with an ideal gas, assuming that every collision sticks with no barrier, on 15 sites a nm². It may react sooner. The adsorbate's atoms vibrate harmonically on a rigid slab, with imaginary modes and those under 50 cm⁻¹ raised to that, which understates the entropy of what is loosely bound.", "°C": [200, 300, 400], "rev-vdW-DF2_zero_point_change_on_adsorbing_eV": 0.02, "free_energy_of_adsorption_at_10_Pa_eV": {"rev-vdW-DF2": [0.66, 0.86, 1.05], "r²SCAN+rVV10": [0.65, 0.85, 1.05], "optB88-vdW": [0.61, 0.81, 1.01]}, "log10_rate_constant_per_s": {"rev-vdW-DF2": [11.1, 11.6, 11.9], "r²SCAN+rVV10": [11.0, 11.5, 11.8], "optB88-vdW": [10.6, 11.1, 11.5], "range": [0.5, 0.5, 0.4]}, "unbound_at_this_structure_or_too_weakly_bound_for_a_rate_in": ["RPBE"]}, "in_rev-vdW-DF2": {"bonded": "no bond to the slab", "bonds_to_the_slab_Å": "none, and the nearest contact is 3.04 Å", "own_bonds_Å": {"C1–H2": 1.1, "C1–H3": 1.09, "C1–H4": 1.09, "C1–Cl5": 1.8}, "bader_charge_e": 0.01, "bader_charges_e": {"C1": 0.11, "H2": 0.06, "H3": 0.05, "H4": 0.06, "Cl5": -0.27}, "work_function_eV": {"clean": 5.07, "with_it": 4.69}, "largest_move_of_a_slab_atom_Å": 0.01, "wavenumbers_cm-1": "27 44 52 61 73 117 683 995 1000 1325 1416 1419 2957 3053 3082", "poses_and_their_eV_above_it_on_the_structures_mesh": [["no bond to the slab", 0.0], ["no bond to the slab", 0.03]], "structure_Å": "C1 0.00 0.00 2.74; H2 -0.76 0.37 2.04; H3 0.20 -1.07 2.58; H4 -0.29 0.20 3.78; Cl5 1.53 0.90 2.42"}, "run_times": ["a search for a fragment's poses with the learned potential PET-MAD (65 atoms): 132 s on 16 vCPUs (AMD EPYC).", "relaxations with a learned potential, and not DFT (65 atoms): 15 s on one shared H100.", "rev-vdW-DF2 relaxation of a slab, 6 runs (60 to 65 atoms): 35 to 285 s each on 16 vCPUs (AMD EPYC, Intel Xeon).", "rev-vdW-DF2 single point on a slab, with a search for lower electronic states, 3 runs (60 to 65 atoms): 21 to 309 s each on 16 vCPUs (AMD EPYC, Intel Xeon).", "r²SCAN+rVV10 single point on a slab, with a search for lower electronic states, 2 runs (60 to 65 atoms): 92 to 94 s each on 16 vCPUs (AMD EPYC, Intel Xeon).", "optB88-vdW single point on a slab, with a search for lower electronic states, 2 runs (60 to 65 atoms): 38 to 41 s each on 16 vCPUs (AMD EPYC, Intel Xeon).", "RPBE single point on a slab, with a search for lower electronic states, 2 runs (60 to 65 atoms): 33 to 63 s each on 16 vCPUs (Intel Xeon).", "rev-vdW-DF2 force constants of an adsorbate by finite differences in the DFT code (65 atoms): 335 s on 16 vCPUs (AMD EPYC)."]}